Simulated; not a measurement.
{"formula": "BaPt2Ga3", "space_group": "Cmcm", "property": "plasma frequency and Fermi velocity", "method": {"name": "r²SCAN", "program": "The DFT code and BoltzTraP2 26.3.1", "known_error": "In our tests on 28 metals, its plasma frequencies missed the measured ones by 13% in the median and were mostly too high, most of all in the magnets Fe and FeSn, at 1.7 and 2.6 times the measured."}, "notes": ["BoltzTraP2 interpolated the bands from 368 irreducible k-points. The sums over the Fermi surface are at 300 K, without spin–orbit coupling. The plasma frequency is Drude's, unscreened. All electrons are taken to have one mean free path λ, which isn't calculated. Correlations that make electrons heavier are left out."], "values": {"plasma_frequency_eV": 3.38, "rms_fermi_velocity_1e5_m_per_s": 4.78, "resistivity_times_mean_free_path_1e-16_ohm_m2": 22.7, "lowest_plasma_frequency_eV": 3.31, "highest_plasma_frequency_eV": 3.47, "resistivity_times_mean_free_path_along_best_axis_1e-16_ohm_m2": 19.6, "resistivity_times_mean_free_path_along_worst_axis_1e-16_ohm_m2": 27.1}, "structure": {"cell": {"a": 10.695, "b": 8.083, "c": 5.546}, "sites": [["Ba", "4c", 0, 0.1561, 0.25], ["Pt", "8e", 0.3006, 0, 0], ["Ga", "4c", 0, 0.5801, 0.25], ["Ga", "8g", 0.1905, 0.7805, 0.25]], "relaxed_in": "r²SCAN", "starting_structure": "a calculated one from the Alexandria database"}, "ground_state": {"method": "r²SCAN", "program": "dft", "energy_above_hull_meV_per_atom": 34, "magnetic_order": "none"}, "notes_on_the_results": {"notes": ["The plasma frequency is 3.47 eV along c, 3.36 along a and 3.31 along b, with a root mean square of 3.38. On their own k-mesh, these sums have 0.38 states per eV and atom at the Fermi level.", "The resistivity times λ is 19.6 × 10⁻¹⁶ Ω m² along c, 22.4 along b and 27.1 along a, with a harmonic mean of 22.7."]}, "run_times": {"this_property": ["r²SCAN single point with band energies, 5 runs (12 atoms, 192 k-points): from 11 s (bands at 58 k-points) to 32 s (bands at 320 k-points) on 16 vCPUs (AMD EPYC), summing to 2.0 min.", "BoltzTraP2, band interpolation and Boltzmann transport, 3 runs (12 atoms, 5 bands): from 4 s (155 irreducible k-points) to 6 s (368 irreducible k-points) on 4 vCPUs, summing to 15 s.", "Together these used 33 vCPU-minutes."]}}